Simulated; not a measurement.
{"formula": "HfCo4Sn", "space_group": "F-43m", "property": "magnetocrystalline anisotropy and orbital moments", "method": {"name": "r²SCAN with spin–orbit coupling, by second variation with a local stand-in for r²SCAN's exchange–correlation kernel in the spins' response", "program": "dft", "known_error": "We haven't tested its orbital moments against measurements."}, "notes": ["Orbital moments are means over a site's atoms, within atomic spheres, in second variation, and positive where parallel to the atom's spin.", "The finest k-mesh has 512 points, with 57 empty bands and a smearing of 0.1 eV.", "The remaining notes are on the crystal's structure and ground state.", "r²SCAN puts the magnetic metals Cr, Fe and Co too low in energy beside many of their compounds, so one that has been made can seem unstable, most of all where that element is among its competing phases.", "r²SCAN can give a metal moments that are too large, or that the real one lacks, and can choose the wrong order."], "structure": {"cell": {"a": 6.909}, "sites": [["Hf", "4a", 0, 0, 0], ["Co", "16e", 0.6265, 0.6265, 0.6265], ["Sn", "4c", 0.25, 0.25, 0.25]], "relaxed_in": "r²SCAN", "starting_structure": "a calculated one from the Alexandria database"}, "values": {"anisotropy_constant_MJ_per_m3": null, "spin_magnetisation_T": 0.85, "orbital_moments_μB": {"spins along a": {"Hf": -0.027, "Co": 0.089, "Sn": -0.003}}}, "ground_state": {"method": "r²SCAN", "program": "dft", "energy_above_hull_meV_per_atom": 105, "magnetic_order": "ferromagnetic"}, "notes_on_the_results": {"notes": ["Spin–orbit coupling is added to the collinear state by second variation. In r²SCAN the spin moments within atomic spheres are Hf −0.32, Co 1.72, Sn 0.06 μB.", "The crystal and its order are cubic, so to second order in the coupling no direction is favoured. The fourth-order constant that is left isn't calculated. In a metal it is usually some hundredths of a MJ/m³, but can be much more where an atom has a large orbital moment."]}, "run_times": {"this_property": ["r²SCAN single point with force-theorem magnetic anisotropy (6 atoms, 8×8×8 k-mesh, spin-polarised): 1.9 min on 4 vCPUs (Intel Xeon)."]}}